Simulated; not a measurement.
{"step": "MoBr4* + Al* → MoBr3* + AlBr*", "face": "Mo(110)", "about": "Part of a network of reactions for the thermal atomic layer deposition of Mo on itself. The slab was cut from the crystal at rev-vdW-DF2's lattice (a = 3.149 Å), and is 6.7 Å thick, with its lowest 50% of atoms held. In rev-vdW-DF2's tests of this slab with Cl, CO and an adatom, a finer k-mesh than the energies' moved an energy of adsorption by up to 0.03 eV (1.5%), a wider cell (where the site was the same) by 0.02 eV (0.8%), and more held layers by 0.02 eV (0.9%), where the percentages are of those energies' mean size. ", "method": "Plane-wave PAW DFT in our DFT code. rev-vdW-DF2 made the structures and vibrations, from starts that learned potentials proposed, and r²SCAN+rVV10, optB88-vdW and RPBE are single points on those structures. optB88-vdW is close kin to rev-vdW-DF2, so their agreement shows little, and RPBE has no dispersion, so it binds large fragments too weakly. A star marks what is adsorbed. Each fragment is alone in its cell on a clean face, where a film that grows is crowded and rough. Energies are electronic, with no zero-point energy unless they say so. The slab is Mo64, with its lowest 32 atoms held, in a cell of 1.12 nm² by 22.5 Å, with a dipole correction. Its k-mesh is 2×2 shifted for structures and 3×3 for energies, which are extrapolated from a Gaussian smearing of 0.2 eV. Each energy had a search for lower electronic states. rev-vdW-DF2's also tested for a magnet, and the other methods have spin only where it found one. Wavenumbers are with the slab held still, so by the reduced mass the stretch of a bond to one of its atoms is too low, by up to about half where that atom is much the lighter. Reactants and products are each at their lowest found, and apart, from runs that aren't among those timed here. For a metal complex that any cycle doses, a whole silane, H2, O2, O3 and N2O, that is only among the forms in which it lands from the gas. Atoms count as bonded within 1.22 times the sum of their covalent radii plus 0.1 Å, and hollows of different stacking aren't told apart.", "search": "The learned potential PET-MAD began 36 scans and 80 guesses with the bonds half made, and refined the lowest. Another learned potential climbed from 32 copies of the lowest tops. DFT tried 2 of the lowest paths, and a lower one may exist. Moves between sites and conformers are taken to be faster than the step. One calculator jumped between all these structures, which is the likely cause of any warning on its trajectory's energy.", "known_errors": ["Against 15 barriers of small molecules on Ru, Rh, Ir and NiAl, derived from measurements (three are those of functionals that match molecular beams, one of them RPBE), the mean absolute error was 0.41 eV (46% of the mean size) in rev-vdW-DF2, 0.50 (55%) in r²SCAN+rVV10, 0.35 (39%) in optB88-vdW and 0.16 (18%) in RPBE. On average rev-vdW-DF2 put the 7 from the gas 0.56 eV (77%) too low, the 5 splittings on the surface 0.29 eV (31%) too low and the 3 recombinations 0.28 eV (22%) too high. In rev-vdW-DF2, 29 differences between them of over 0.2 eV (0.87 on average) were 58% off, and 86% had the right sign. So rev-vdW-DF2 missed our pass mark (0.2 eV and 25%, with differences under 50% off and 85% right in sign). RPBE met it. Trends between faces are barely tested. No measured case had a halogen, a precursor or a large ligand, or was on Mo or a silicide.", "In all 26 whole reactions that were checked against tabulated enthalpies (of metal halides, carbonyls and RuO₄), all four methods put the way from the gaseous precursor to the film too far uphill, by a mean 1.6 to 1.9 eV a molecule (47% to 57% of the mean size). Their spread doesn't show this error, and how it's shared among the steps is unknown.", "A random 162 steps were searched again on PET-MAD alone, about three times as hard and from another seed. In rev-vdW-DF2 its top was over 0.1 eV lower (about 14% of a typical barrier) in 24, and that much higher in 11. Only 10 of the lower ones were converged saddles that lead to the products, and those were at most 0.5 eV lower.", "As a test of the program alone, VASP made r²SCAN+rVV10 single points on the same structures for 1099 steps of smaller fragments without spin. Its barriers differed from our DFT code's by a mean 0.004 eV (0.6% of their mean size), and by at most 0.03."], "outcome": "The top is a saddle that was converged on DFT's forces, with a negative curvature along its mode. DFT relaxations from its two sides gave the structures before and after it. Those could stop at 0.05 eV/Å, so either may be a shelf and no true minimum.", "top_above_the_reactants_eV": {"rev-vdW-DF2": 0.4, "r²SCAN+rVV10": 0.52, "optB88-vdW": 0.41, "RPBE": 0.45, "range": "0.12 eV, 27% of their mean size (0.12 eV without RPBE)"}, "rates": {"about": "By transition-state theory, at kT/h over the highest in free energy of the top and the two sides, with no tunnelling, diffusion or count of equivalent paths. Where two fragments meet, a constant is per site, and is to be multiplied by both coverages. The adsorbate's atoms vibrate harmonically on a rigid slab, with imaginary modes and those under 50 cm⁻¹ raised to that, which understates the entropy of what is loosely bound.", "°C": [200, 300, 400], "forward": {"rev-vdW-DF2_zero_point_change_to_the_top_eV": -0.01, "rev-vdW-DF2_prefactor_over_the_top_at_300_°C_per_s": "4.5e+12", "log10_rate_constant_per_s": {"rev-vdW-DF2": [8.5, 9.3, 9.8], "r²SCAN+rVV10": [7.2, 8.2, 8.8], "optB88-vdW": [8.4, 9.2, 9.7], "RPBE": [8.0, 8.8, 9.4], "range": [1.3, 1.1, 1.0], "range_without_RPBE": [1.3, 1.1, 1.0]}}}, "in_rev-vdW-DF2": {"apart": {"MoBr4*": "Mo to 3 Mo; Br to 3 Mo (×3); Br to 2 Mo", "Al*": "Al to 4 Mo", "AlBr*": "Al to 4 Mo"}, "along_the_path": {"before": {"eV_against_the_top_on_the_structures_mesh": -0.41, "parting_Mo1–Br4_Å": 2.58, "forming_Br4–Al6_Å": 3.83, "bonded": "Mo to 3 Mo; Br to 3 Mo (×3); Br to 2 Mo; Al to 4 Mo"}, "top": {"eV_against_the_top_on_the_structures_mesh": 0.0, "parting_Mo1–Br4_Å": 2.9, "forming_Br4–Al6_Å": 2.8, "bonded": "Mo to 4 Mo; Br to 3 Mo (×3); Br to 2 Mo; Al to 4 Mo"}, "after": {"eV_against_the_top_on_the_structures_mesh": -0.4, "parting_Mo1–Br4_Å": 3.58, "forming_Br4–Al6_Å": 2.41, "bonded": "Mo to 4 Mo; Br to 3 Mo (×3); Br to 1 Mo; Al to 4 Mo"}}, "at_the_top": {"bonds_to_the_slab_Å": {"Mo1–Mo(s)": [2.46, 2.54, 2.58, 3.45], "Br2–Mo(s)": [2.67, 2.7, 3.12], "Br3–Mo(s)": [2.74, 2.82, 2.95], "Br4–Mo(s)": [2.81, 2.87], "Br5–Mo(s)": [2.75, 2.79, 2.9], "Al6–Mo(s)": [2.52, 2.73, 2.98, 3.03]}, "own_bonds_Å": {"Mo1–Br3": 2.65, "Mo1–Br4": 2.9, "Mo1–Br5": 2.75, "Br4–Al6": 2.8}, "bader_charge_e": -1.22, "bader_charges_e": {"Mo1": 0.39, "Br2": -0.53, "Br3": -0.52, "Br4": -0.59, "Br5": -0.52, "Al6": 0.55}, "work_function_eV": {"clean": 4.84, "with_it": 4.29}, "d_band_centre_of_the_bonded_atoms_when_clean_eV": -0.21, "largest_move_of_a_slab_atom_Å": 0.15, "wavenumbers_cm-1": "42i 30 47 63 70 79 85 94 99 104 115 123 131 140 178 184 201 259", "structure_Å": "Mo1 0.00 0.00 1.92; Br2 -3.23 -0.37 2.32; Br3 0.77 -2.51 2.33; Br4 2.73 0.76 2.56; Br5 -0.93 2.57 2.29; Al6 5.00 2.32 2.10; Mo(s) -1.48 0.83 0.03; Mo(s) -0.57 -1.71 0.07; Mo(s) 1.35 0.85 0.04; Mo(s) 2.24 -1.81 0.02; Mo(s) 6.66 0.83 0.12; Mo(s) -3.24 -1.78 0.06; Mo(s) 0.43 -4.33 0.03; Mo(s) 4.03 0.77 0.08; Mo(s) -2.36 3.44 0.06; Mo(s) 0.42 3.41 0.04; Mo(s) 5.88 3.43 0.00; Mo(s) 3.12 3.42 -0.01"}}, "notes": ["MoBr3* has no energy, as it relaxed to MoBr* + 2 Br*.", "Past the top further bonds part, to give MoBr2* + AlBr* + Br*, so the path doesn't end at the equation's products, and any backward rate follows only from detailed balance."], "run_times": ["a search for a fragment's poses with the learned potential PET-MAD (69 atoms): 486 s on 16 vCPUs (AMD EPYC).", "a search for a step's saddles with the learned potential PET-MAD (70 atoms): 1,502 s on 16 vCPUs (AMD EPYC).", "rev-vdW-DF2 search for a saddle and its ends in our DFT code, with the learned potential PET-MAD choosing the steps, 3 runs (70 atoms): 494 to 1,940 s each on 16 vCPUs (AMD EPYC).", "rev-vdW-DF2 relaxation of a slab in our DFT code (64 atoms): 29 s on 16 vCPUs (AMD EPYC).", "rev-vdW-DF2 single point on a slab in our DFT code, with a search for lower electronic states, 3 runs (64 to 70 atoms): 19 to 316 s each on 16 vCPUs (AMD EPYC).", "r²SCAN+rVV10 single point on a slab in our DFT code, with a search for lower electronic states, 2 runs (64 to 70 atoms): 123 to 149 s each on 16 vCPUs (AMD EPYC, Intel Xeon).", "optB88-vdW single point on a slab in our DFT code, with a search for lower electronic states, 2 runs (64 to 70 atoms): 37 to 171 s each on 16 vCPUs (AMD EPYC, Intel Xeon).", "RPBE single point on a slab in our DFT code, with a search for lower electronic states, 2 runs (64 to 70 atoms): 32 to 41 s each on 16 vCPUs (AMD EPYC).", "searches for saddles and their ends with a learned potential, and not DFT (70 atoms): 37 s on one shared H100.", "rev-vdW-DF2 force constants of an adsorbate by finite differences in our DFT code (70 atoms): 444 s on 16 vCPUs (AMD EPYC)."]}